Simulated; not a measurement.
{"material": "amorphous SiO₂/largely crystalline HfO₂ with an oxide layer of 75% Be and 25% Li", "family": "dipole layers between amorphous silica and largely crystalline hafnia", "design": {"dopant": "Li", "codopant": "Be", "share": 75}, "added_cations_1e14_per_cm2": {"Be": 5.44, "Li": 1.81}, "method": "Learned potentials made this structure. NEP89 quenched the two films, and PET-MAD relaxed them, and then, with every mass set to 25 u, melted the middle of the stack at 5000 K, held it at 3200 K for 4.5 ps, cooled it to 1400 K in 9 ps and then to 100 K, and relaxed it. r²SCAN at 500 eV (PAW, Γ point, dipole correction) then relaxed it for up to 12 steps, towards 0.12 eV/Å. Atoms tagged 0 stayed where the potentials put them, and those tagged 2 moved as one body. The undoped stacks' and crystalline oxides' values were calculated beforehand in the DFT code, with the same PAW files. A threshold shift is the vacuum step of a blank, which is the same stack with a layer of HfO₂, less this stack's.", "check_against_measurements": "This method missed its check: for six elements, differences between mean shifts were 0.32 V off, where 0.25 was allowed and predicting no change gives 0.44. That supports a large change's direction, and not its size. The other quantities are unchecked. No measured shift was compared for Be. No measured shift was compared for Li.", "limits": "There is no silicon channel, gate metal or fixed charge, and the layer was put at the interface by hand. The potentials have no explicit long-range electrostatics. PET-MAD's energies favour large dipoles more than r²SCAN's do, so it probably exaggerates differences between layers. The slab's free faces can set its gap. The melt's height is fixed by an assumed volume for each oxide, which the added thickness mostly repeats.", "note": "This is one small glass. Its step scatters from glass to glass by 0.6 to 1.2 V, depending on the layer, so only the mean of many is a prediction. A state's shares are as the DFT code divides it among the atoms, and another division would give other shares.", "zero_of_the_shifts": "The blank only adds HfO₂ to HfO₂, which should shift nothing, yet its vacuum step lies 0.26 ± 0.05 V from that of the stack with no layer, for an unknown cause. So the zero of these shifts is unsure by about that much, and those from the blank were mostly more negative than the measured ones. This layer's mean shift is negative from the blank and positive from the stack with no layer, so the calculation doesn't show which way it moves a threshold.", "threshold_shift_of_all_cells_V": {"mean": -0.21, "standard_error": 0.079, "cells": 128, "mean_from_the_stack_with_no_layer": 0.055}, "r2SCAN": {"vacuum_step_hafnia_less_silica_eV": -0.909, "slab_gap_eV": 4.449, "highest_filled_state_shares": {"O": 0.94, "Si": 0.01, "Hf": 0.02, "Li": 0.0, "Be": 0.02}, "lowest_empty_state_shares": {"O": 0.4, "Si": 0.0, "Hf": 0.6, "Li": 0.0, "Be": 0.0}, "threshold_shift_V": -0.357, "largest_force_left_eV_per_angstrom": 0.06, "dopants": {"Be": {"effective_coordination_number": 3.07, "oxygen_bond_angstrom": 1.575, "share_of_its_oxygens_on_Si": 0.44, "share_of_its_oxygens_on_Hf": 0.69}, "Li": {"effective_coordination_number": 3.11, "oxygen_bond_angstrom": 2.02, "share_of_its_oxygens_on_Si": 0.83, "share_of_its_oxygens_on_Hf": 0.33}}, "Si_O_Si_bridges": 43, "oxygens_on_one_Si": 10, "O_O_bonds": 0}, "structure_from_the_learned_potentials": {"cell_angstrom": [10.5, 10.5, 28.0], "elements": "O O Si O O O O O O Si Si O Si Si Si O O O Si O O O Si O O O Si Si O O Si O O O Si O Si O O Si O O O O O Si O Si O Si Si O O Si Si Si O O O O O Si O O O O Si Si O O O O Hf O O Hf Hf O O Hf O O O Hf O O O O O O O O O Hf O O O Hf Hf O O Hf O Hf O O Hf O Hf O Hf O O O Hf O Hf Hf O O O O O Hf Hf O Hf Hf Hf Hf O O O O O O Hf O O O O Hf O O O Li Be Be O Be O Be O O Li O Be O Be", "tags": "011110111000001011111011111000010110111000100010011000110110111011010101211221211111222112112222112221111222212121111222221121121111112211222222111111111111111", "positions_angstrom": [[4.499, 5.243, 8.315], [2.046, 2.641, 9.895], [6.061, 2.897, 13.553], [9.072, 0.287, 14.679], [2.77, 6.626, 9.89], [5.368, 9.921, 8.145], [6.692, 1.914, 14.726], [9.823, 0.069, 10.337], [10.314, 5.838, 10.583], [0.792, 3.009, 8.965], [7.914, 2.068, 6.691], [8.447, 5.785, 8.824], [2.76, 0.124, 5.951], [0.438, 2.083, 6.18], [8.835, 6.423, 10.274], [2.792, 8.955, 5.537], [1.602, 4.52, 11.869], [8.993, 8.054, 10.298], [0.295, 5.432, 12.061], [7.922, 6.011, 11.562], [1.067, 8.537, 10.528], [0.823, 3.657, 5.796], [4.524, 7.05, 12.478], [5.982, 0.768, 10.145], [10.087, 9.195, 12.577], [8.034, 1.796, 11.274], [2.608, 3.468, 11.142], [3.788, 9.513, 8.338], [1.086, 4.467, 8.246], [6.609, 2.054, 5.686], [2.963, 7.455, 6.368], [5.018, 6.381, 11.028], [4.731, 3.863, 6.061], [5.658, 1.892, 12.366], [4.091, 5.663, 9.869], [4.02, 1.155, 5.532], [3.029, 2.666, 13.918], [0.667, 6.646, 13.033], [5.786, 7.955, 12.876], [8.201, 5.135, 7.367], [9.337, 1.757, 5.938], [6.716, 5.608, 6.798], [10.248, 1.432, 12.528], [8.079, 3.522, 7.395], [2.84, 0.066, 7.57], [6.01, 0.874, 8.56], [6.938, 4.074, 12.999], [5.057, 2.26, 6.218], [9.622, 5.495, 6.597], [9.616, 1.539, 11.033], [6.691, 0.965, 11.56], [3.342, 8.028, 7.845], [1.396, 0.926, 5.49], [5.08, 5.308, 6.786], [2.615, 8.111, 10.589], [8.104, 5.207, 12.997], [7.493, 1.018, 7.882], [3.205, 7.954, 12.094], [4.607, 3.203, 14.24], [1.676, 6.366, 6.385], [3.885, 4.227, 10.578], [6.534, 9.13, 13.67], [10.052, 2.748, 10.01], [4.261, 6.503, 5.987], [3.459, 9.336, 9.914], [9.621, 4.526, 12.792], [0.707, 5.04, 6.734], [10.105, 9.081, 10.92], [0.707, 1.94, 7.762], [2.921, 2.466, 12.333], [5.08, 1.998, 7.831], [5.489, 9.797, 14.746], [9.112, 4.71, 20.971], [5.61, 10.185, 18.886], [5.63, 7.429, 18.403], [3.86, 2.123, 22.076], [7.36, 2.124, 22.078], [5.889, 2.207, 18.258], [5.609, 6.072, 22.451], [1.777, 8.898, 17.334], [2.13, 10.204, 18.794], [5.735, 7.045, 15.665], [10.469, 7.94, 17.544], [9.213, 9.098, 16.092], [0.356, 8.846, 20.695], [9.113, 3.268, 22.5], [3.86, 8.845, 20.692], [5.495, 4.889, 18.793], [4.18, 10.447, 16.863], [3.864, 6.124, 20.492], [9.152, 10.272, 18.902], [0.418, 5.07, 16.742], [7.354, 8.844, 20.693], [9.105, 9.958, 20.978], [7.358, 6.126, 20.492], [9.106, 0.824, 22.45], [2.195, 4.917, 18.716], [0.448, 6.216, 18.384], [5.608, 9.962, 20.981], [7.365, 3.595, 20.684], [2.109, 3.265, 22.494], [0.322, 1.159, 18.32], [7.959, 7.363, 16.834], [4.783, 1.137, 15.395], [9.127, 5.254, 18.778], [0.36, 6.126, 20.491], [5.613, 4.712, 20.969], [5.609, 0.827, 22.457], [0.357, 7.369, 22.081], [0.36, 10.344, 16.828], [3.859, 7.37, 22.081], [3.623, 5.398, 16.463], [9.104, 8.514, 22.505], [2.108, 7.429, 18.726], [9.284, 3.753, 16.826], [8.888, 2.207, 18.111], [7.252, 6.118, 18.264], [0.358, 2.122, 22.074], [2.108, 6.07, 22.447], [3.862, 3.594, 20.682], [2.108, 0.823, 22.448], [0.356, 0.875, 20.491], [8.02, 5.959, 14.373], [7.412, 0.753, 18.427], [7.355, 7.369, 22.082], [8.976, 2.957, 15.097], [2.209, 3.687, 16.972], [2.108, 9.957, 20.976], [5.552, 8.774, 16.856], [3.815, 6.393, 18.254], [7.733, 8.498, 14.558], [7.264, 4.398, 17.152], [2.202, 2.233, 18.573], [0.172, 8.396, 14.999], [3.866, 0.875, 20.493], [2.108, 8.513, 22.503], [3.975, 1.23, 18.428], [2.019, 3.642, 14.689], [7.356, 0.875, 20.494], [0.36, 3.595, 20.68], [5.605, 8.516, 22.51], [2.112, 4.709, 20.969], [9.109, 6.072, 22.449], [5.611, 3.27, 22.496], [3.58, 8.033, 16.843], [10.388, 2.983, 13.831], [4.485, 6.18, 15.29], [7.32, 7.026, 15.252], [7.015, 10.175, 12.49], [0.156, 8.01, 13.553], [4.053, 6.14, 13.754], [6.104, 3.699, 17.948], [3.092, 1.141, 14.452], [0.506, 2.59, 16.871], [2.179, 5.609, 14.041], [7.272, 10.077, 16.815], [8.302, 1.616, 14.871], [3.893, 2.502, 16.722], [9.836, 0.133, 13.349]]}, "structure_after_r2SCAN": {"cell_angstrom": [10.5, 10.5, 28.0], "elements": "O O Si O O O O O O Si Si O Si Si Si O O O Si O O O Si O O O Si Si O O Si O O O Si O Si O O Si O O O O O Si O Si O Si Si O O Si Si Si O O O O O Si O O O O Si Si O O O O Hf O O Hf Hf O O Hf O O O Hf O O O O O O O O O Hf O O O Hf Hf O O Hf O Hf O O Hf O Hf O Hf O O O Hf O Hf Hf O O O O O Hf Hf O Hf Hf Hf Hf O O O O O O Hf O O O O Hf O O O Li Be Be O Be O Be O O Li O Be O Be", "tags": "011110111000001011111011111000010110111000100010011000110110111011010101211221211111222112112222112221111222212121111222221121121111112211222222111111111111111", "positions_angstrom": [[4.499, 5.243, 8.315], [2.084, 2.639, 9.85], [6.248, 2.932, 13.49], [9.277, 0.331, 14.617], [2.842, 6.622, 9.922], [5.368, 9.921, 8.145], [6.914, 1.98, 14.664], [9.936, 0.089, 10.252], [10.412, 5.864, 10.493], [0.792, 3.009, 8.965], [7.914, 2.068, 6.691], [8.447, 5.785, 8.824], [2.76, 0.124, 5.951], [0.438, 2.083, 6.18], [8.928, 6.458, 10.224], [2.792, 8.955, 5.537], [1.707, 4.516, 11.796], [9.088, 8.086, 10.201], [0.421, 5.458, 11.963], [8.056, 6.083, 11.544], [1.156, 8.528, 10.495], [0.823, 3.657, 5.796], [4.676, 7.069, 12.428], [6.008, 0.776, 10.139], [10.176, 9.212, 12.493], [8.119, 1.782, 11.207], [2.697, 3.447, 11.084], [3.788, 9.513, 8.338], [1.086, 4.467, 8.246], [6.609, 2.054, 5.686], [2.963, 7.455, 6.368], [5.128, 6.386, 10.976], [4.731, 3.863, 6.061], [5.803, 1.87, 12.367], [4.158, 5.658, 9.87], [4.02, 1.155, 5.532], [3.216, 2.683, 13.838], [0.807, 6.675, 12.922], [5.958, 7.952, 12.795], [8.201, 5.135, 7.367], [9.337, 1.757, 5.938], [6.716, 5.608, 6.798], [10.37, 1.436, 12.453], [8.079, 3.522, 7.395], [2.84, 0.066, 7.57], [6.01, 0.874, 8.56], [7.091, 4.116, 12.902], [5.057, 2.26, 6.218], [9.622, 5.495, 6.597], [9.698, 1.534, 10.986], [6.795, 0.944, 11.516], [3.342, 8.028, 7.845], [1.396, 0.926, 5.49], [5.08, 5.308, 6.786], [2.701, 8.113, 10.603], [8.27, 5.234, 12.941], [7.493, 1.018, 7.882], [3.347, 7.978, 12.085], [4.783, 3.244, 14.137], [1.676, 6.366, 6.385], [3.987, 4.209, 10.558], [6.733, 9.114, 13.585], [10.074, 2.787, 10.005], [4.261, 6.503, 5.987], [3.508, 9.353, 9.916], [9.762, 4.539, 12.688], [0.707, 5.04, 6.734], [10.197, 9.1, 10.843], [0.707, 1.94, 7.762], [3.033, 2.442, 12.266], [5.08, 1.998, 7.831], [5.709, 9.811, 14.655], [9.413, 4.765, 20.846], [5.908, 10.226, 18.76], [5.922, 7.47, 18.309], [4.162, 2.178, 21.951], [7.662, 2.179, 21.953], [6.181, 2.261, 18.152], [5.91, 6.127, 22.326], [2.076, 8.95, 17.234], [2.416, 10.261, 18.683], [5.995, 7.049, 15.597], [10.76, 7.994, 17.436], [9.474, 9.146, 16.029], [0.658, 8.901, 20.57], [9.414, 3.323, 22.375], [4.161, 8.901, 20.566], [5.787, 4.929, 18.67], [4.447, 10.49, 16.772], [4.165, 6.179, 20.367], [9.44, 10.308, 18.76], [0.714, 5.128, 16.613], [7.656, 8.9, 20.568], [9.406, 10.013, 20.853], [7.659, 6.181, 20.367], [9.407, 0.879, 22.325], [2.477, 4.97, 18.612], [0.739, 6.267, 18.26], [5.909, 10.017, 20.856], [7.666, 3.65, 20.559], [2.41, 3.32, 22.369], [0.613, 1.201, 18.195], [8.229, 7.426, 16.747], [5.006, 1.154, 15.283], [9.424, 5.299, 18.648], [0.662, 6.181, 20.366], [5.914, 4.767, 20.844], [5.91, 0.882, 22.332], [0.658, 7.424, 21.956], [0.667, 10.394, 16.7], [4.16, 7.425, 21.956], [3.884, 5.434, 16.374], [9.405, 8.569, 22.38], [2.396, 7.48, 18.61], [9.576, 3.805, 16.703], [9.175, 2.252, 17.982], [7.534, 6.15, 18.15], [0.66, 2.178, 21.949], [2.409, 6.125, 22.322], [4.164, 3.649, 20.557], [2.41, 0.878, 22.322], [0.657, 0.93, 20.366], [8.244, 5.958, 14.332], [7.703, 0.812, 18.306], [7.656, 7.425, 21.957], [9.227, 2.993, 14.994], [2.493, 3.732, 16.877], [2.409, 10.012, 20.85], [5.838, 8.823, 16.78], [4.104, 6.447, 18.151], [7.946, 8.508, 14.462], [7.554, 4.433, 17.036], [2.492, 2.284, 18.46], [0.36, 8.44, 14.87], [4.167, 0.93, 20.368], [2.409, 8.568, 22.378], [4.27, 1.291, 18.318], [2.227, 3.675, 14.608], [7.657, 0.931, 20.369], [0.662, 3.65, 20.555], [5.907, 8.572, 22.384], [2.413, 4.764, 20.844], [9.41, 6.127, 22.324], [5.912, 3.325, 22.37], [3.879, 8.078, 16.744], [10.599, 2.998, 13.699], [4.729, 6.211, 15.217], [7.566, 7.06, 15.184], [7.186, 10.146, 12.391], [0.286, 8.032, 13.441], [4.242, 6.154, 13.703], [6.386, 3.745, 17.813], [3.291, 1.166, 14.393], [0.787, 2.643, 16.767], [2.353, 5.647, 13.996], [7.536, 10.146, 16.688], [8.519, 1.662, 14.801], [4.188, 2.551, 16.616], [9.997, 0.137, 13.282]]}, "run_times": ["melt and quench of 2 cells with the learned potential PET-MAD, 64 runs (159 atoms): 2,230 to 5,603 s each on 4 vCPUs (AMD EPYC, Intel Xeon).", "r²SCAN relaxation, 128 runs (159 atoms): 107 to 1,411 s each on 16 vCPUs (AMD EPYC, Intel Xeon).", "HSE06 single point, 4 runs (159 atoms): 487 to 757 s each on 16 vCPUs (AMD EPYC, Intel Xeon)."]}